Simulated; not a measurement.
{"formula": "Ba2TmSbO6", "space_group": "Fm-3m", "property": "Bader charges", "method": {"name": "r²SCAN, with Bader's analysis of the density", "program": "our DFT code", "known_error": "In our tests on ten compounds of lanthanides with 4f in the core, our DFT code's charge on the lanthanide was 0.03 to 0.08 e higher than VASP's, and no other element's differed by more."}, "notes": ["A Bader charge is not an oxidation state: in a salt it's usually smaller, and in an alloy it also counts how the atoms share the space.", "Our own script averages the atoms' charges, and gives any maximum of the density on a bond between two like atoms of a non-metal or metalloid to those atoms.", "The values leave out spin–orbit coupling.", "The remaining notes are on the crystal's structure and ground state.", "Tm is calculated as trivalent, with its 4f electrons held in the core, so their moment and levels are left out. Its PAW file is pslibrary's, regenerated with an added f projector that was set by agreement with VASP.", "Tm's empty 4f level may really lie below the conduction band, and narrow the gap.", "The gap in r²SCAN is usually too narrow, unless a real 4f level lies inside it.", "The ground state's values with spin–orbit coupling are our DFT code's without it, plus the changes that VASP finds in r²SCAN, since our DFT code can't add it with our PAW files that hold 4f electrons in the core."], "structure": {"cell": {"a": 8.371}, "sites": [["Ba", "8c", 0.25, 0.25, 0.25], ["Tm", "4a", 0, 0, 0], ["Sb", "4b", 0.5, 0.5, 0.5], ["O", "24e", 0.2619, 0, 0]], "relaxed_in": "r²SCAN", "starting_structure": "a calculated one from the Open Quantum Materials Database"}, "values": {"mean_charges_e": {"Ba": 1.58, "Tm": 2.19, "Sb": 3.05, "O": -1.4}, "mean_basin_volumes_Å3": {"Ba": 22.4, "Tm": 11.7, "Sb": 8.7, "O": 13.6}}, "ground_state": {"method": "r²SCAN", "program": "our DFT code", "energy_above_hull_meV_per_atom": 0, "magnetic_order_without_4f_moments": "none"}, "run_times": {"this_property": ["Our DFT code, r²SCAN single point with Bader charges (10 atoms, 7×7×7 k-mesh): 16 s on 4 vCPUs (Intel Xeon)."]}}